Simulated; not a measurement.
{"formula": "YPoBr", "space_group": "Pmmn", "property": "orbital make-up of the electronic states", "method": {"name": "r²SCAN+rVV10, with Löwdin's projections of the states", "program": "our DFT code", "known_error": "In our tests on 61 crystals, our DFT code and VASP agreed within 0.05 eV on a centre and 1 point on a share nine times in ten, but another choice of orbitals often changes a share by 10 to 60% of itself, and typically moves a centre by 0.1 eV, or by 0.3 for an early metal's d and 0.7 for a metal's p."}, "notes": ["Our DFT code projects the states on free atoms' orbitals, made orthogonal by Löwdin's method, and our own script averages over energy, so counts and shares are approximate.", "A shell's centre is the mean energy of the middle 80% of its filled states, over all its element's atoms, and its marks are the means around their 10% and 90% points. Its count includes its share of the bonds, so a formally empty shell has one too.", "Energies are from the valence-band top, and states are counted down to −17 eV. A shell may have gaps between its marks, so its centre is a mean and needn't be a level. Weight in a distant band can pull a mark far out, and the centre too.", "The shares of the highest filled and the lowest empty state are means over any states that are degenerate with them. Those within 0.3 eV can differ, since a flatter band nearby can outweigh that state.", "The rest of the states lies in shells that aren't named, such as most elements' outer s, or in no orbital, as between the atoms. Most metals' empty p shells aren't projected on, so their neighbours' counts and shares take in part of that weight.", "The d shell of Y is wide enough to take in part of the neighbours' states, so its weight in the filled states can be too high.", "These states are calculated without spin–orbit coupling, which would split Br 4p and Po 6p.", "The remaining notes are on the crystal's structure and ground state.", "Nearly all the compounds of Po from which the hull is built are copies of like elements' compounds, so a missing competing phase is likelier than usual.", "Without spin–orbit coupling, the gap in r²SCAN+rVV10 of a compound of Pb, Bi or Po can be far wider than the real one, as it is in PbTe and Bi₂Te₃.", "With spin–orbit coupling a gap in r²SCAN+rVV10 is usually too narrow, so it needn't be nearer the real one than the gap without."], "structure": {"origin_choice": 2, "cell": {"a": 4.243, "b": 6.234, "c": 8.184}, "sites": [["Y", "2a", 0.25, 0.25, 0.1449], ["Po", "2b", 0.25, 0.75, 0.1416], ["Br", "2b", 0.25, 0.75, 0.6285]], "relaxed_in": "r²SCAN+rVV10", "starting_structure": "a guess, made by putting other elements into another crystal's structure, with its cell estimated from like compounds, by learned potentials and a fit to DFT's volumes"}, "values": {"filled_shells": {"Y 4d": {"electrons_per_atom": 1.8, "centre_eV": null, "lower_mark_eV": null, "upper_mark_eV": -1.2}, "Po 6p": {"electrons_per_atom": 4.5, "centre_eV": -2.0, "lower_mark_eV": -3.6, "upper_mark_eV": -1.0}, "Br 4p": {"electrons_per_atom": 5.4, "centre_eV": -3.72, "lower_mark_eV": -4.4, "upper_mark_eV": -2.4}}, "shares_within_0.3_eV_of_the_valence_band_top_percent": {"Po 6p": 77, "Y 4d": 15, "Br 4p": 6, "the rest": 2}, "shares_within_0.3_eV_of_the_conduction_band_bottom_percent": {"Y 4d": 86, "Po 6p": 6, "Br 4p": 4, "the rest": 4}, "shares_of_the_highest_filled_state_percent": {"Po 6p": 80, "Y 4d": 12, "Br 4p": 7, "the rest": 1}, "shares_of_the_lowest_empty_state_percent": {"Y 4d": 87, "Po 6p": 7, "Br 4p": 3, "the rest": 3}}, "ground_state": {"method": "r²SCAN+rVV10", "program": "our DFT code", "energy_above_hull_meV_per_atom": 28, "magnetic_order": "none"}, "notes_on_the_results": {"notes": ["Part of Y 4d lies far down, among the s bands, which pull its lower mark down to −10.3 eV, and can pull its centre too, which comes out at −3.17 eV, so neither is given as a value."]}, "run_times": {"this_property": ["Our DFT code, r²SCAN+rVV10 single point with density of states (6 atoms, 72 k-points, 819-point k-mesh for the density of states): 16 s on 16 vCPUs (Intel Xeon)."]}}